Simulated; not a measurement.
{"formula": "TiRhAu2", "space_group": "P4/nmm", "property": "electric field gradients and quadrupole couplings", "method": {"name": "r²SCAN", "program": "dft", "known_error": "These runs use's own PAW data, which differ from the ground state's."}, "notes": ["The gradients are for atoms at rest. Vzz is the tensor's principal value of largest size. A coupling is the size of eQVzz/h, for the isotope's tabulated quadrupole moment Q (Stone, IAEA, INDC(NDS)-0833, 2021). A site's number counts its element's sites in the structure's order.", "Spin–orbit coupling is left out, which can move the gradients at and beside Au. In our tests it moved some heavy elements' by next to nothing, and Bi's in Bi₂Se₃ by over half."], "caution": "Some of these results are doubtful; see the notes after them.", "structure": {"origin_choice": 2, "cell": {"a": 4.027, "c": 7.879}, "sites": [["Ti", "2c", 0.25, 0.25, 0.2134], ["Rh", "2a", 0.75, 0.25, 0], ["Au", "2b", 0.75, 0.25, 0.5], ["Au", "2c", 0.25, 0.25, 0.7571]], "relaxed_in": "r²SCAN", "starting_structure": "a calculated one from the Alexandria database"}, "values": {"sites": {"Ti": {"Vzz_1e21_V_per_m2": 0.74, "asymmetry": 0.0, "isotope": "49Ti", "quadrupole_coupling_size_MHz": 4.42, "highest_NQR_line_MHz": 0.947}, "Rh": {"Vzz_1e21_V_per_m2": -0.32, "asymmetry": 0.0}, "Au1": {"Vzz_1e21_V_per_m2": 0.49, "asymmetry": 0.0, "Vzz_axis": "along c", "isotope": "197Au", "quadrupole_coupling_size_MHz": 6.54, "highest_NQR_line_MHz": 3.27}, "Au2": {"Vzz_1e21_V_per_m2": -9.92, "asymmetry": 0.0, "Vzz_axis": "along c", "isotope": "197Au", "quadrupole_coupling_size_MHz": 131, "highest_NQR_line_MHz": 65.6}}}, "ground_state": {"method": "r²SCAN", "program": "dft", "energy_above_hull_meV_per_atom": 0, "magnetic_order": "none"}, "notes_on_the_results": {"notes": ["At Au1, a coarser mesh of k-points changes the gradient by 21%.", "By Löwdin's projections in the DFT code, Au1's d orbitals hold 9.69 electrons, and dxy + dx²−y² − (dxz + dyz)/2 − dz² is +0.01, with z along the axis of Vzz; Au2's d orbitals hold 9.64 electrons, and dxy + dx²−y² − (dxz + dyz)/2 − dz² is −0.03, with z along the axis of Vzz. These counts move charge from anions to cations, so they compare only between sites with like neighbours, and to about 0.03 electron. A positive imbalance makes Vzz more positive, but uneven p orbitals, which aren't counted, often outweigh it.", "The gradient at Au1 and Au2 is less sure than the known error says. Those of linear gold(I) were 11 to 38% too small, and those of square-planar gold(III) up to 1.9 mm/s off, most of all where the measured one is near zero.", "At Ti and Rh, a coarser mesh of k-points may change the gradient by up to a quarter, or by 0.04 × 10²¹ V/m² where it is small."]}, "run_times": {"this_property": ["r²SCAN single point with electric field gradients (8 atoms, 3,150 k-points): 86 s on 4 vCPUs (Intel Xeon).", "r²SCAN single point with electric field gradients on a coarser k-mesh as a check (8 atoms, 1,440 k-points): 61 s on 4 vCPUs (Intel Xeon).", "r²SCAN single point (8 atoms, 648 k-points): 21 s on 4 vCPUs (AMD EPYC).", "Together these used 11 vCPU-minutes."]}}